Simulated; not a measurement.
{"formula": "SrBi2O6", "space_group": "P-31m", "property": "point defect", "of": {"defect": "interstitial Bi"}, "method": {"name": "r²SCAN supercell at one k-point, searched from several starting structures in PBEsol, relaxed in VASP, given its energies by single points in our DFT code, corrected for its size, and set against HSE06's band edges", "program": "VASP 6.6.1 for the supercells' structures, with our DFT code for their energies, our DFT code for the band edges and the permittivity, and pydefect 0.10.1 for the correction", "known_error": "This sort of defect wasn't checked systematically, but donors' levels deeper than 0.1 eV were 0.4 eV from measured ones on average, and anion vacancies' 0.6 eV; formation energies were 0.5 eV off for Schottky and Frenkel pairs, nearly all in halides, and a like calculation of neutral oxygen vacancies was 0.8 eV off. All those tests but the oxygen vacancies' had VASP's energies for the supercells, and not our DFT code's. The cells weren't relaxed again in our DFT code, which would usually change the energies only slightly."}, "notes": ["Charges from +5 to +1 were calculated, in a supercell of 54 atoms whose images lie 9.6 Å apart. There, at one mean-value k-point, away from Γ, VASP relaxed 19 defect structures with PBEsol, and then, with r²SCAN, the best at each charge that the defect held. A relaxation stops, often at its first step in the second functional, once it is predicted to gain under 4 meV more in the first or 8 meV in the second, and that gain is counted. One that runs out of steps may have up to 50 meV left. The size correction (after Kumagai and Oba) uses a static permittivity of 7.7 to 12.4 by axis.", "By these energies the crystal can't form from O₂ at 1000 K and 1 bar (−1.10 eV for O), so, of the growths that its competing phases allow, the one that needs the least of that gas is taken, whether or not it is the best. These energies put the crystal 20 meV per atom above its competing phases of other formulas, which is within the functional's error, so it is taken as level with them, which narrows the chemical potentials' range or fixes them. From its element at 0 K, whatever else that would form, it costs 3.30 eV less.", "The remaining notes are on the crystal's structure and ground state.", "The gap in r²SCAN is typically 20 to 30% too narrow, by our tests."], "caution": "Some of these results are doubtful; see the notes after them.", "structure": {"cell": {"a": 5.571, "c": 5.369}, "sites": [["Sr", "1a", 0, 0, 0], ["Bi", "2d", "1/3", "2/3", 0.5], ["O", "6k", 0.3706, 0, 0.2831]], "relaxed_in": "r²SCAN", "starting_structure": "a measured one from the Crystallography Open Database"}, "values": {"host_band_gap_eV": 2.77, "stable_charges": null, "transition_levels": [{"charges": "+3/+2", "above_valence_band_eV": null, "below_conduction_band_eV": null}, {"charges": "+2/+1", "above_valence_band_eV": null, "below_conduction_band_eV": null}, {"charges": "+1/0", "above_valence_band_eV": null, "below_conduction_band_eV": null}], "formation_energy_with_fermi_level_at_valence_band_top_eV": {"+3": -3.65, "+2": null, "+1": 0.56, "0": null}, "formation_energy_with_fermi_level_in_mid_gap_eV": 0.5, "growth_for_these_energies": {"chemical_potentials_from_elements_at_0_K_eV": {"Bi": -3.3}, "in_equilibrium_with": ["the phases into which the crystal would decompose, in its place", "solid BiO₂ from the Materials Project", "solid Sr₂Bi₂O₇ (structure by analogy)"]}, "unpaired_electrons": {"+3": 0, "+2": null, "+1": 0}}, "ground_state": {"method": "r²SCAN", "program": "our DFT code", "energy_above_hull_meV_per_atom": 21, "magnetic_order": "none"}, "notes_on_the_results": {"notes": ["Aligned by the mean electrostatic potential, HSE06's valence-band top lies 0.83 eV below r²SCAN's, and its conduction-band bottom 0.21 eV above r²SCAN's, whose gap is 1.73 eV with the supercell's settings. These values leave out spin–orbit coupling, which widens the ground state's gap by 0.04 eV. Unless it is said below, a deep level stays put while those edges move, so its depth changes by that edge's shift.", "The formation energies and levels are from single points in our DFT code with r²SCAN, at the same k-point, on the structures that VASP relaxed: the perfect cell's and the defect's at charges of +5, +4, +3, +2 and +1. The elements' energies are our DFT code's too, as the chemical potentials are. The structures, the spins, the orbitals that decide which states count, the band masses and the relaxation that follows a capture are VASP's. So are r²SCAN's own gap and band edges above.", "At a charge of +3, it has 6 O at 2.33 Å. At a charge of +2, with one unpaired electron and 72% of the atoms' spin on three O and one Bi, it has 6 O at 2.24 to 2.44 Å, and one Bi atom has moved 0.7 Å away from it. At a charge of +1, it has 6 O at 2.18 to 2.54 Å, and one Bi atom has moved 0.9 Å away from it. At a charge of +5, it has 6 O at 2.16 Å.", "The following capture's numbers are only for information, and aren't settled, since the energy of one of its two charges isn't. At a charge of +5 the defect can capture an electron from the conduction-band bottom, which frees 1.54 eV. The atoms then move, by 2.2 amu^½ Å in mass-weighted distance, and give 0.10 eV to phonons, so the emission peaks at 1.45 eV. By the forces that set off that motion, the phonons' mean energy is 49 meV, and so the Huang–Rhys factor is 2.0. That makes the band 0.16 eV wide at half its height in the cold, and 0.19 eV at 300 K. The two states' parabolas cross 5.4 eV up, which is the classical barrier to capture without light. Any error in HSE06's gap passes into these energies. This capture is at the level (+5/+4), 1.23 eV above the valence-band top and 1.54 eV below the conduction-band bottom. That isn't among the levels above, since the state at a charge of +4 misses being stable by 0.26 eV where it comes nearest. In that state, with one unpaired electron and 76% of the atoms' spin on six O and one Bi, it has 6 O at 2.25 Å.", "At a charge of +5 and +3 at least one starting structure didn't settle, or rearranged the whole cell, and is left out. No run was made at a charge of 0, so a deeper state there isn't ruled out. No run was made at a negative charge, since the search stops where PBEsol shows no level of the defect's own for more electrons, so such a state isn't ruled out. At a charge of +5 the correction for the cell's size is 4.9 eV. It takes the charge as a point, and hasn't been tested here at so high a charge, so what rests on that state is less sure than usual. No search was made for a distortion that traps its electron on the host's atoms, and one so light is taken to stay free.", "At a charge of +5, but for the move of the valence-band top to HSE06's, holes are bound hardly more deeply than in the perfect crystal, if at all, and may lie on the host. So that charge isn't counted. Whether a charge more positive than +3 is stable isn't known, since that turns on an energy that this method can't give.", "These numbers aren't settled, and are only for information. With the Fermi level at the valence-band top, the formation energy came out at −5.58 eV at a charge of +5 and −4.36 eV at +4. Counted from the valence-band top, the runs put the level (+5/+3) at 0.96 eV.", "With the Fermi level near enough to the valence-band top its energy is below zero, so it would form until it had pushed the Fermi level back.", "The size correction reaches 2.7 eV, so the energy at a charge of +3 is less sure. The charge +2 is stable by only 0.01 eV, which is within this method's error, so it may not be stable at all. Each charge's spin was chosen in PBEsol, at a k-point that splits degenerate levels, so a higher one may be the true one. Only its likeliest places were calculated, so a lower one may have been missed. Only the nearest neighbours are listed, so longer bonds may be left out. In such a compound of Bi, HSE06's gap may be too wide as well as too narrow, and the levels' depths err with it. The edges' error also passes into the formation energies of charged states, and of those with a shallow or localised carrier.", "At some charges this defect may be lower with a carrier that traps itself beside it, since such a trap wasn't sought at every charge. So the values that this is likeliest to change aren't given, and the others are for the structures that were found.", "The remaining notes are on the crystal's structure and ground state.", "Learned potentials relaxed some other structures of this formula and put them higher, and DFT didn't calculate them, so one may still be lower."]}, "run_times": {"this_property": ["Our DFT code, r²SCAN single point, 7 runs: from 3 s (9 atoms, 80 k-points) to 67 s (55 atoms, 1 k-point, spin-polarised, charged cell) on 4 vCPUs, summing to 3.8 min.", "Our DFT code, HSE06 single point with band energies (9 atoms, 80 k-points, bands at 1 k-point): 21 s on 16 vCPUs (AMD EPYC).", "Our DFT code, r²SCAN single point with band energies (9 atoms, 150 k-points, bands at 4 k-points): 7 s on 4 vCPUs (AMD EPYC).", "Our DFT code, r²SCAN DFPT Γ-point phonons, permittivity and Born charges with their ground state (9 atoms, 5×5×5 k-mesh, further k-points of its own for the field's response): 19 s on 16 vCPUs (AMD EPYC).", "pydefect, finite-size charge corrections, 26 runs: 2 to 3 s each on 4 vCPUs, summing to 54 s.", "Its runs, timed or not, include those on the perfect crystal, and any on an element, but not those behind its hull of competing phases."]}}